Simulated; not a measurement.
{"formula": "SrCu3Al2", "space_group": "Cmcm", "property": "optical response and colour of a metal", "method": {"name": "r²SCAN", "program": "dft", "known_error": "In our tests on 21 metals, its reflectance near 633 nm missed the measured one by 4 percentage points in the median, but by 19 to 28 in copper, TiN and AuAl₂, and in an earlier test by 38 in VN."}, "notes": ["The spectrum is that of independent particles, without local fields or spin–orbit coupling. The free electrons' damping isn't calculated, but taken as 0.1 eV. The transitions between bands are smeared by 0.1 eV, and their lifetimes, which would smooth peaks and dips, are left out.", "A reflectance is a flat surface's at normal incidence, and the colour is that of its mirror reflection in daylight. They and ε are means over polarisations. The film is free-standing and has that mean ε, and the sunlight is AM1.5G. The sphere is far smaller than the wavelength, and a value for a range is a mean over photon energy.", "r²SCAN puts the filled d bands of Cu too high, so any transitions from them begin too low, in a true metal by some tenths of an eV.", "The lowest plasmon is taken as the first energy at which ε₁ rises through zero with an ε₂ under 2, or under 5 if that zero is sharp. The strongest peak of energy loss can lie far higher. Over 8 eV ε₁ often grazes zero, so the plasmon can be many eV wide, and another zero could have counted. Its energy hasn't been tested against measurement."], "structure": {"cell": {"a": 10.137, "b": 8.082, "c": 5.237}, "sites": [["Sr", "4c", 0, 0.1804, 0.25], ["Cu", "4c", 0, 0.5765, 0.25], ["Cu", "8g", 0.1954, 0.7696, 0.25], ["Al", "8e", 0.2952, 0, 0]], "relaxed_in": "r²SCAN", "starting_structure": "a calculated one from the Alexandria database"}, "values": {"unscreened_plasma_energy_of_free_electrons_eV": 3.86, "least_unscreened_plasma_energy_over_polarisations_eV": 3.48, "polarisation_of_plasmon_and_onset": "along c", "lowest_plasmon_eV": 12.07, "interband_onset_eV": null, "reflectance_percent": {"450 nm": 51, "550 nm": 58, "633 nm": 58, "650 nm": 58}, "permittivity_at_633_nm": {"ε1": -5.5, "ε2": 17}, "interband_ε2": {"0.5 eV": 85, "0.75 eV": 39, "1 eV": 32, "1.25 eV": 26, "1.5 eV": 22, "2 eV": 17, "3 eV": 12, "5 eV": 4.8}, "plasmonic_quality_−ε1/ε2_at_633_nm": 0.33, "colour_CIELAB": {"L*": 80, "a*": 0, "b*": 6, "C*": 6}, "sunlight_absorbed_by_an_opaque_piece_percent": 38, "daylight_through_a_10_nm_film_percent": 29, "width_of_hyperbolic_range_eV": 0.0, "absorption_of_a_small_sphere_in_water_um2_per_um3": {"400 to 700 nm": 20, "700 to 1350 nm": 5.6}, "mean_interband_ε2_from_800_to_2500_nm": 36}, "ground_state": {"method": "r²SCAN", "program": "dft", "energy_above_hull_meV_per_atom": 29, "magnetic_order": "none"}, "notes_on_the_results": {"notes": ["The free electrons' plasma energy is 3.86 eV (3.5 along a, 3.9 along b and 4.1 along c). The plasmon is given for light polarised along c, where the crystal conducts best. With the transitions between bands, the lowest plasmon lies at 12.07 eV, where that polarisation's ε₁ rises through zero and ε₂, with the free electrons' part, is 0.82.", "For light polarised along c, the ε₂ of the transitions between bands is already over 1 at 0.3 eV, the lowest energy that is looked at, so no onset is given. A clear window, in which it stays under 1 just above the plasmon, is looked for only where the plasmon lies under 5 eV.", "At 633 nm, by axis, ε is −7.6 + 16i along a, −1.1 + 15i along b and −7.9 + 20i along c. Depending on the polarisation, it reflects 61% along a, 50% along b and 62% along c, a contrast of 12 points.", "The absorption of a small sphere of it in water has no strong, clear peak between 0.5 and 5 eV, but rises to 107 μm² per μm³ by 5 eV. The sphere's plasmon needs ε₁ near −3.5 and a small ε₂.", "From 1.23 eV to 1.31 eV, ε₁ is negative for one polarisation and positive for another. But to count as hyperbolic it has to be larger in size than ε₂ in both, and no such range is 0.05 eV wide. Within that stretch it comes nearest at 1.28 eV, where ε is 0.60 + 28i along a, −15 + 25i along b and −12 + 27i along c."]}, "run_times": {"this_property": ["r²SCAN single point with independent-particle optics (12 atoms, 288 k-points, 144-point k-mesh for the optics, 148 bands, k·p interpolation between the k-points): 99 s on 4 vCPUs (AMD EPYC)."]}}